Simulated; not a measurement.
{"formula": "CuInO2", "space_group": "R-3m", "property": "quasiparticle band gap", "method": {"name": "G₀W₀ from r²SCAN with the DFT code's correction for the incomplete basis, without phonons or spin–orbit coupling, but for the values that name the coupling", "program": "The DFT code, with the basis correction from", "known_error": "In our tests on 40 compounds of Cu, G₀W₀ from r²SCAN with the basis correction and the self-energy's diagonal alone missed 26 measured band gaps by 0.3 eV on average (by 14% in the median) and by 0.8 at worst, and was too wide in 6 and too narrow in 20. It lay from 0.19 eV below to 0.78 eV above the 14 measured optical gaps, which excitons can lower, and differed from them by 7% in the median. Spin–orbit coupling was included in those tests."}, "notes": ["For the gap with spin–orbit coupling, each band edge is moved as the coupling moves it in r²SCAN.", "Excitons absorb light below this gap: by some tens of meV in a covalent semiconductor, by up to several tenths of an eV in an oxide, and by 1 to 4 eV where molecular ions or separate groups, such as NO₂⁻ or VO₄³⁻, hold them.", "Coordinates of k are in the reciprocal axes of the conventional cell.", "The remaining notes are on the crystal's structure and ground state.", "r²SCAN binds monovalent Cu in oxides too weakly against divalent Cu and the metal, by about 0.1 eV for each Cu atom in our test against measurement. So it makes Cu₂O unstable against CuO and Cu, though the real one is stable."], "values": {"band_gap_eV": 1.78, "gap_type": "indirect", "valence_top_at": "near k = (0.31, 0.35, 0.58)", "conduction_bottom_at": "Γ", "least_direct_gap_eV": 2.56, "least_direct_gap_at": "Γ", "numerical_error_eV": 0.25, "quasiparticle_weight_at_valence_top": 0.68, "quasiparticle_weight_at_conduction_bottom": 0.76, "gap_between_the_same_states_in_r²SCAN_eV": 0.68, "gap_between_the_same_states_with_bare_exchange_eV": 9.2, "band_gap_with_spin_orbit_eV": 1.77, "least_direct_gap_with_spin_orbit_eV": 2.52}, "structure": {"cell": {"a": 3.307, "c": 17.318}, "sites": [["Cu", "3a", 0, 0, 0], ["In", "3b", 0, 0, 0.5], ["O", "6c", 0, 0, 0.1056]], "relaxed_in": "r²SCAN", "starting_structure": "a measured one from the Crystallography Open Database"}, "ground_state": {"method": "r²SCAN", "program": "dft", "energy_above_hull_meV_per_atom": 21, "band_gap_eV": 0.68, "magnetic_order": "none"}, "notes_on_the_results": {"notes": ["On 400 k-points, with the screening and the empty bands cut off at 100 eV, G₀W₀'s gap is an unconverged 1.61 eV between the final edge states. Extrapolating the mesh, from 196 and 400 points, changes that by 0.00 eV. The DFT code's own correction for the incomplete basis, taken from two further runs on that finer mesh, one without it and one with it and with the program's own choice of bands and screening cutoff, changes it by +0.16 eV. An edge lies between the mesh's points, where the correction is interpolated. The numerical error is about ±0.25 eV, mostly from the basis. The basis's share of that error isn't measured for this crystal, but is taken as 40% of the correction, and at least 0.25 eV.", "G₀W₀ more than doubles r²SCAN's gap, so it depends more than usual on that start. In our tests on 14 such crystals (with an extrapolated basis), a start from HSE06 gave 0.1 to 1.3 eV more, with a median of 0.45.", "The compact d levels of Cu converge very slowly with the basis in GW, so where they form a band edge, the gap rests on the DFT code's correction for that basis, and may be off by a few tenths of an eV.", "Spin–orbit coupling changes r²SCAN's gap by under 0.02 eV.", "As is usual, this G₀W₀ takes only the self-energy's diagonal, and linearises the quasiparticle equation. The weights Z are from the runs without the basis correction.", "The DFT code gives the quasiparticle levels and their correction for the basis, and our own scripts extrapolate them in k-points and interpolate them onto a denser mesh of k-points."]}, "run_times": {"this_property": ["G₀W₀@r²SCAN quasiparticle energies with their ground state (4 atoms, 196 k-points, 146 bands, 100 eV screening cutoff): 21 s on 4 vCPUs (Intel Xeon).", "G₀W₀@r²SCAN quasiparticle energies with their ground state (4 atoms, 400 k-points, 146 bands, 100 eV screening cutoff): 15 s on 16 vCPUs (AMD EPYC).", "r²SCAN single point with band energies, 2 runs (4 atoms, 500 k-points): 5 s (bands at 1 k-point) and 7 s (bands at 69 k-points) on 4 vCPUs (Intel Xeon).", "G₀W₀@r²SCAN quasiparticle energies without the basis correction, with their ground state (4 atoms, 400 k-points, 146 bands, 100 eV screening cutoff): 71 s on 4 vCPUs (Intel Xeon).", "G₀W₀@r²SCAN quasiparticle energies with the basis correction, with their ground state (4 atoms, 400 k-points, 108 bands, 100 eV screening cutoff): 67 s on 4 vCPUs (Intel Xeon).", "r²SCAN+SOC single point with band energies (4 atoms, 256 k-points, with a search for the band edges over many further k-points): 10 s on 4 vCPUs (Intel Xeon).", "Together these used 16 vCPU-minutes."]}}